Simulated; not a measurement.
{"formula": "Mn3CoSi4", "space_group": "R3", "property": "magnetic ground state among collinear orders", "method": {"name": "r²SCAN", "program": "dft", "known_error": "On metals of V to Ni other than oxides and halides in our tests, it told rightly whether a magnet has a net moment or is an antiferromagnet in 82 of 96, made strong magnets' net moments 14% too large on average, and gave moments to 13 of 22 that have no magnetic order. Its competing phases and elements may have used one too. Put on one zero, their energies agreed within 0.13 meV per atom in nine of ten, but about one magnetic run in fifty ended in another state."}, "notes": ["The moments are spins alone, and a site's is that within a sphere whose radius is about 0.4 of its atom's shortest bond.", "A label such as Si1 counts that element's sites, in the structure's order.", "Moments that are too large can reverse the polarisation's sign, as they do in iron.", "r²SCAN puts the magnetic metals Cr, Fe and Co too low in energy beside many of their compounds, so one that has been made can seem unstable, most of all where that element is among its competing phases.", "In our tests r²SCAN made most magnetic metals' net moments too large, a few by over half. A weak moment can be several times too large, and even a large one may not be real."], "caution": "Some of these results are doubtful; see the notes after them.", "structure": {"cell": {"a": 6.394, "c": 7.79}, "sites": [["Mn", "9b", 0.0203, 0.7655, 0], ["Co", "3a", 0, 0, 0.5198], ["Si", "3a", 0, 0, 0.2305], ["Si", "9b", 0.1072, 0.3973, 0.4305]], "relaxed_in": "r²SCAN", "starting_structure": "a calculated one from the Open Quantum Materials Database"}, "values": {"magnetic_order": "ferromagnetic", "kind_of_order_is_decided_in_this_method": true, "net_moment_μB_per_formula_unit": 6.26, "magnetisation_T": 0.79, "site_moments_μB": {"Mn": 2.1, "Co": 0.48, "Si1": -0.1, "Si2": -0.1}, "spin_polarisation_at_fermi_level_percent": -58, "list_of_orders": [{"order": "parallel spins", "energy_meV_per_magnetic_atom": 0}, {"order": "spins opposed in none of the Mn–Mn pairs at 2.72 Å and 1/3 at 2.78 Å (no moment on Co)", "energy_meV_per_magnetic_atom": 46}, {"order": "spins opposed in 2/3 of the Mn–Mn pairs at 2.72 Å, none at 2.78 Å and 1/3 of the Co–Mn pairs at 2.79 Å (0.4 μB on Co)", "energy_meV_per_magnetic_atom": 62}, {"order": "Co opposed to Mn (spins opposed in none of the Mn–Mn pairs at 2.72 Å, none at 2.78 Å and all of the Co–Mn pairs at 2.79 Å) (1.0 μB on Mn and 0.8 μB on Co)", "energy_meV_per_magnetic_atom": 100}]}, "ground_state": {"method": "r²SCAN", "program": "dft", "energy_above_hull_meV_per_atom": 44}, "notes_on_the_results": {"notes": ["By their coarse meshes of k-points, the list's energies can be several meV off.", "The polarisation is averaged over about 0.1 eV, and is negative since it favours the minority spin.", "This is the lowest state found from 15 collinear starts. The list's distances and energies, per Mn, are from rougher runs with fewer k-points, on the structure relaxed from parallel spins. With the two compared states relaxed and with the full k-points, the best other state lies 34 meV per Mn higher. The list leaves out further states, from +86 up."]}}